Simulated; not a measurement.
{"formula": "Rb2NaWF6", "space_group": "Fm-3m", "property": "Bader charges", "method": {"name": "r²SCAN+U (U = 3 eV on W), with Bader's analysis of the density", "program": "our DFT code", "known_error": "In our tests on over 100 crystals, our DFT code's and VASP's mean charges of an element differed by 0.01 e in the median, and by about 0.3 e at most, in perchlorates, where our DFT code's match a calculation with all the electrons."}, "notes": ["A Bader charge is not an oxidation state: in a salt it's usually smaller, and in an alloy it also counts how the atoms share the space.", "Our own script averages the atoms' charges, and gives any maximum of the density on a bond between two like atoms of a non-metal or metalloid to those atoms.", "The values leave out spin–orbit coupling.", "The remaining notes are on the crystal's structure and ground state.", "The gap in r²SCAN+U may be too narrow, but a U on Mo or W can also open a gap in a crystal that is really a metal.", "The magnetic orders were compared without spin–orbit coupling, which is strong on W, and can change which is lowest.", "r²SCAN+U can choose the wrong magnetic order, or give one to a crystal that really has none."], "caution": "The crystal's structure or ground state is in some doubt; see the notes after the results.", "values": {"mean_charges_e": {"Rb": 0.91, "Na": 0.91, "W": 2.18, "F": -0.82}, "mean_basin_volumes_Å3": {"Rb": 24.4, "Na": 7.6, "W": 13.3, "F": 15.2}}, "structure": {"cell": {"a": 8.632}, "sites": [["Rb", "8c", 0.25, 0.25, 0.25], ["Na", "4a", 0, 0, 0], ["W", "4b", 0.5, 0.5, 0.5], ["F", "24e", 0.2598, 0, 0]], "relaxed_in": "r²SCAN+U (U = 3 eV on W)", "starting_structure": "a calculated one from the Alexandria database"}, "ground_state": {"method": "r²SCAN+U", "program": "our DFT code", "energy_above_hull_meV_per_atom": 0, "magnetic_order": "ferromagnetic", "kind_of_order_is_decided_in_this_method": false}, "notes_on_the_results": {"notes": ["The remaining notes are on the crystal's structure and ground state.", "The lowest calculated mixture of competing phases rests on the fitted energy of W, with which that metal's compounds are usually off by 0.1 eV for each of its atoms, and seldom by over 0.3. Alloys and other metal-rich compounds of W are left out in r²SCAN+U, and one of them might lower the mixture.", "The magnetic order is undecided, since the lowest states are too close to rank with confidence.", "The gap depends on the order: in r²SCAN+U and on the same k-points, another state, with opposed spins and no net moment, has a gap that is 0.18 eV wider."]}, "run_times": {"this_property": ["Our DFT code, r²SCAN+U single point with Bader charges (10 atoms, 6×6×6 k-mesh, spin-polarised): 21 s on 4 vCPUs (Intel Xeon)."]}}